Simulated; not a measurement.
{"formula": "CdZn2O3", "space_group": "Cc", "property": "elastic stiffness", "method": {"name": "r²SCAN, from the stresses under strains of about 1% with the atoms relaxed, at 0 K", "program": "dft", "known_error": "In our tests of r²SCAN on semiconductors and insulators without moments, the bulk modulus was typically 6% from the measured one (167 crystals), and the shear modulus 4%, mostly too high (57)."}, "notes": ["The constants are the independent ones, in Voigt's notation, with x along a and y in the plane of a and b.", "The first three moduli are a polycrystal's, as Hill's means of Reuss's and Voigt's bounds, and they give the sound speeds and the Debye temperature. The hydrostatic bulk modulus is a single crystal's, in the limit of zero pressure. The minimum conductivity is Cahill's estimate of what vibrations alone would carry in the same solid fully disordered, at high temperature, and isn't the crystal's.", "An elastically stable crystal can still have unstable vibrations.", "The remaining notes are on the crystal's structure and ground state.", "The gap of an oxide of Zn, Cd, In or tetravalent Sn in r²SCAN is often half the real one."], "caution": "Some of these results are doubtful; see the notes after them.", "values": {"bulk_modulus_GPa": 133, "shear_modulus_GPa": 30.2, "young_modulus_GPa": 84.4, "poisson_ratio": 0.39, "elastically_stable": true, "elastic_constants_GPa": {"C11": 191, "C12": 116, "C13": 96.4, "C22": 193, "C23": 101, "C33": 192, "C44": 28.6, "C55": 24.9, "C66": 38.3, "C15": 19.8, "C25": -15.2, "C35": 0.8, "C46": -17.3}, "density_g_per_cm3": 6.15, "hydrostatic_bulk_modulus_GPa": 133, "bulk_modulus_bounds_GPa": [133, 134], "shear_modulus_bounds_GPa": [24.6, 35.9], "universal_anisotropy_index": 2.3, "bulk_over_shear_modulus": 4.41, "young_moduli_along_x_y_z_GPa": [81.7, 83.0, 128], "linear_compressibilities_along_x_y_z_per_TPa": [2.69, 2.01, 2.81], "longitudinal_sound_speed_km_per_s": 5.31, "transverse_sound_speed_km_per_s": 2.22, "mean_sound_speed_km_per_s": 2.51, "debye_temperature_K": 317, "minimum_lattice_thermal_conductivity_W_per_m_K": 0.98}, "structure": {"cell": {"a": 5.761, "b": 10.081, "c": 5.713, "beta": 108.58}, "sites": [["Cd", "4a", 0, 0.0876, 0], ["Zn", "4a", 0.0004, 0.4176, 0.0068], ["Zn", "4a", 0.0017, 0.2558, 0.508], ["O", "4a", 0.0987, 0.4189, 0.3716], ["O", "4a", 0.1405, 0.2671, 0.8741], ["O", "4a", 0.1429, 0.0986, 0.403]], "relaxed_in": "r²SCAN", "starting_structure": "a calculated one from the Alexandria database"}, "ground_state": {"method": "r²SCAN", "program": "dft", "energy_above_hull_meV_per_atom": 47, "magnetic_order": "none"}, "notes_on_the_results": {"notes": ["The crystal is so anisotropic that its polycrystal's shear modulus, and what follows from that, is only a rough guide."]}, "run_times": {"this_property": ["r²SCAN relaxation in a fixed cell for the elastic constants, 9 runs (12 atoms, 320 k-points): from 21 s (2 steps) to 48 s (4 steps) on 16 vCPUs (AMD EPYC), summing to 4.7 min."]}}